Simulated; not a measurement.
{"formula": "SrTi3(BO3)4", "space_group": "C2", "property": "relaxed structure and formation energy", "method": {"name": "r²SCAN+U (U = 1.4 eV on Ti)", "program": "dft", "known_error": "On oxides and halides with a U in our tests, it missed measured formation enthalpies by 0.03 eV per atom and volumes by 1% on average. Its competing phases and elements may have used one too. Put on one zero, their energies agreed within 0.13 meV per atom in nine of ten, but about one magnetic run in fifty ended in another state."}, "notes": ["A learned potential took the relaxation's first steps, and DFT finished it. No distortion of lower symmetry was looked for, except any that an order of spins or orbitals brings, so the crystal may be unstable against one.", "The hull is built from a list of measured and predicted phases of these elements, in the same method. Most of those were relaxed by a learned potential and then loosely by DFT, which in a few left the potential's cell as it was.", "The energies of the metals with a U, and of O₂, F₂ and Cl₂, each have a shift that is fitted to measured formation enthalpies.", "A label such as Ti1 counts that element's sites, in the structure's order.", "The formation energy is relative to fcc Sr (ferromagnetic in r²SCAN, unlike the real metal; the moments lower that metal by about 8 meV per Sr atom), Ti's fitted energy, α-rhombohedral B and O₂'s fitted energy.", "Our list of phases has no other structure of this formula, so none was compared.", "Its gap is called direct or indirect in the zone of the magnetic cell, which is twice as large as the crystal's primitive cell and folds its bands.", "In our tests on six oxides and oxyhalides of Ti or V with one d electron, the gap in r²SCAN with a U was 0.1 to 0.7 eV too narrow in three, but about 0.8 too wide in the three whose measured gaps are only 0.1 to 0.2 eV.", "r²SCAN+U can choose the wrong magnetic order, or give one to a crystal that really has none.", "A U can give moments to a compound with one d electron that really has none, as it does the metal SrVO₃, and VO₂, whose ions really pair.", "With a U, an order of the d orbitals can distort a crystal far more than it really does."], "caution": "Some of these results are doubtful; see the notes after them.", "values": {"formation_energy_eV_per_atom": -3.02, "energy_above_hull_meV_per_atom": 14, "band_gap_eV": 0.76, "gap_is_direct": false, "least_direct_gap_eV": 0.77, "density_g_per_cm3": 3.69, "volume_Å3_per_atom": 10.51, "magnetic_order": "antiferromagnetic", "kind_of_order_is_decided_in_this_method": false, "net_moment_μB_per_formula_unit": 0.0, "dimensions_of_bonding": 3, "is_polar": true, "nearest_neighbours_Å": {"B–O": 1.34, "Ti–O": 1.88, "Sr–O": 2.48}, "neighbours": {"Sr": "8 O (4 at 2.48, 2 at 2.58 and 2 at 3.01 Å) [4 more O at 3.24 to 3.32 Å]", "Ti1": "6 O (2 at 1.88, 2 at 2.02 and 2 at 2.07 Å) [TiO₆ octahedron, angles 81 to 96°]", "Ti2": "6 O at 1.94 to 2.13 Å [TiO₆ octahedron, angles 76 to 98°]", "B1, B2 and B3": "3 O at 1.34 to 1.40 Å", "O1, O2 and O3": "1 B at 1.36 to 1.40 Å and 2 Ti at 2.02 to 2.09 Å", "O4, O5 and O6": "1 B at 1.34 to 1.39 Å, 1 Ti at 1.88 to 2.01 Å (B–O–Ti 133 to 140°) and 1 Sr at 2.48 to 2.58 Å", "O7": "1 B at 1.39 Å, 2 Ti at 2.07 and 2.13 Å and 1 Sr at 3.01 Å"}, "shortest_distances_of_other_pairs_Å": {"Sr–B": 3.11, "Ti–Ti": 3.19, "Sr–Ti": 3.75}, "lowest_mixture_of_other_formulas": [{"formula": "SrB4O7", "space_group": "Pmn2_1", "share_of_atoms": 0.6, "formation_energy_eV_per_atom": -2.909, "structure_is_from": "the Materials Project"}, {"formula": "Ti3O5", "space_group": "Cmc2_1", "share_of_atoms": 0.4, "formation_energy_eV_per_atom": -3.22, "structure_is_from": "our own calculations"}], "energy_above_that_mixture_meV_per_atom": 14}, "structure": {"cell": {"a": 7.695, "b": 9.563, "c": 6.2, "beta": 112.9}, "sites": [["Sr", "2a", 0, 0, 0], ["Ti", "2a", 0, 0.438, 0], ["Ti", "4c", 0.226, 0.7671, 0.5553], ["B", "2b", 0, 0.0463, 0.5], ["B", "2b", 0, 0.4902, 0.5], ["B", "4c", 0.2194, 0.7152, 0.0607], ["O", "2b", 0, 0.6319, 0.5], ["O", "2b", 0, 0.9011, 0.5], ["O", "4c", 0.0602, 0.4176, 0.3464], ["O", "4c", 0.096, 0.1143, 0.3881], ["O", "4c", 0.1761, 0.7917, 0.2141], ["O", "4c", 0.1886, 0.5717, 0.0341], ["O", "4c", 0.1962, 0.2786, 0.0763]], "relaxed_in": "r²SCAN+U (U = 1.4 eV on Ti)", "before_relaxation": {"source": "a calculated one from the Alexandria database", "space_group": "R32", "cell": {"a": 9.771, "c": 7.71}, "sites": [["Sr", "3a", 0, 0, 0], ["Ti", "9d", 0.557, 0, 0], ["B", "3b", 0, 0, 0.5], ["B", "9e", 0.4379, 0, 0.5], ["O", "9e", 0.5817, 0, 0.5], ["O", "9e", 0.8577, 0, 0.5], ["O", "18f", 0.0323, 0.2248, 0.193]]}}, "notes_on_the_results": {"notes": ["As its structure relaxed, its spins took another pattern, or gathered on other atoms, than in any order that was first compared. In most such crystals with a gap, another of our runs found a state with parallel spins that lay nearly as low, or lower. So its lead over parallel spins may not measure their coupling, and the kind of order isn't decided.", "The crystal's relaxation began in space group R32 with 20 atoms in the primitive cell, and didn't keep that symmetry.", "Through its 8 O, Sr shares edges with 3 Ti and 2 B, and corners with 4 Ti and 4 B. Through its 6 O, Ti1 shares edges with 1 Sr and 2 Ti, and corners with 2 Sr and 6 B. Through its 6 O, Ti2 shares edges with 1 Sr and 2 Ti, and corners with 1 Sr and 6 B. Through its 3 O, B1 shares corners with 2 Sr and 4 Ti. Through its 3 O, B2 shares corners with 6 Ti. Through its 3 O, B3 shares an edge with 1 Sr, and corners with 1 Sr and 4 Ti.", "The Ti₃O₅ in the mixture lies 24 meV per atom below a measured form, which is in space group C2/m (COD 2310725).", "Against the structure on which the magnetic orders were first compared, the lowest one's relaxation strains the crystal by up to 1.5% and shifts atoms by up to 0.10 Å.", "Occupations of the d shells' natural orbitals, out of 1 for each spin, with U = 1.4 eV on Ti: Ti1, majority 0.29, 0.28, 0.18, 0.16, 0.14 and minority 0.29, 0.27, 0.16, 0.14 × 2; Ti2, majority 0.96, 0.23, 0.19, 0.10, 0.09 and minority 0.21, 0.19, 0.09, 0.08, 0.07.", "The electrons with a U may settle in several states, and this is the lowest that a search found in this cell. The orbitals with a U have less symmetry than the starting structure, and the atoms were free to follow."]}, "run_times": {"relaxation_and_ground_state": ["The learned potential PET-MAD, first guess at the structure, which DFT may not use (20 atoms): 15 s on 4 vCPUs (AMD EPYC).", "r²SCAN+U single point, 8 runs: from 21 s (20 atoms, 100 k-points, light settings) to 33 s (40 atoms, 12 k-points, spin-polarised, light settings) on 4 vCPUs (AMD EPYC), summing to 3.5 min.", "r²SCAN+U single point, 30 runs (spin-polarised): from 11 s (20 atoms, 100 k-points, light settings) to 2.5 min (40 atoms, 256 k-points) on 16 vCPUs (AMD EPYC), summing to 24 min.", "r²SCAN+U search for the lowest filling of the orbitals, 3 runs (spin-polarised, light settings): from 85 s (20 atoms, 3×3×3 k-mesh) to 5.1 min (40 atoms, 9 k-points) on 4 vCPUs (AMD EPYC), summing to 9.1 min.", "r²SCAN+U relaxation, 11 runs (spin-polarised): from 30 s (20 atoms, 192 k-points, 2 steps) to 23 min (40 atoms, 256 k-points, 18 steps) on 16 vCPUs (AMD EPYC), summing to 53 min.", "r²SCAN+U single point, 4 runs (spin-polarised, light settings): from 36 s (40 atoms, 48 k-points) to 74 s (40 atoms, 50 k-points) on 16 vCPUs (AMD EPYC), summing to 3.6 min.", "r²SCAN+U single point with band energies, 2 runs (40 atoms, 256 k-points, spin-polarised): 2.2 min (bands at 104 k-points) and 2.3 min (bands at 40 k-points) on 16 vCPUs (AMD EPYC).", "Together these used 24 vCPU-hours."]}}